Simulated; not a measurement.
{"what": "Modifying a surface, as before an etch: OH replaced by Cl, on α-quartz SiO₂(0001) with 9.7 geminal silanols per nm²", "coverage": "1 exchange in the cell, which is 0.7 per nm², or 1/7 for each (1×1) cell of the unreconstructed face", "series": "The coverage changes, through 1, 5, 9 and 14 in the cell.", "method": "Plane-wave PAW DFT in our DFT code, with a smooth cutoff centred on 570 eV, a Γ-centred 2×2 mesh, a dipole correction, and Gaussian smearing of 0.02 eV, extrapolated to zero. Slabs and gases were relaxed in r²SCAN+rVV10. RPBE, rev-vdW-DF2 and HSE06 are single points on the r²SCAN+rVV10 structures and lattice, and of those only rev-vdW-DF2 has dispersion. The cell keeps the untreated lattice, so a modified layer can be strained. Energies have no zero-point, thermal or spin–orbit terms, and none is a barrier. Each slab's energy had a search for lower electronic states, spin-polarised ones included (a lighter one in HSE06). Each gas is the lowest of a few shapes, in each functional's own lowest spin, which needn't be the measured ground state.", "starting_surface": "H₂₈O₈₄Si₃₅, over 143.6 Å². The slab was cut from the bulk crystal, with five planes of Si. Its lowest layers are held at the bulk's places, and their cut bonds are capped with OH. Its top was annealed with the learned potential PET-MAD-S 1.6, and r²SCAN+rVV10 then chose among several forms.", "search": "Basin hopping with short anneals, on the learned potentials PET-MAD-XS and PET-MAD-S (1.6), which have no spin, tried 3,880 structures, with the added atoms on the surface, in its bonds and beneath it. The lowest structures with other added elements were also tried here, first on a learned potential. The surface's own atoms could move, but none was added or lost beyond the exchange, which fixes only the net composition. A structure didn't count if a molecule had come off (but for a hydride that hydrogen bonds hold), if two like added atoms had bonded, if one lay among the held atoms, or if it stood over 6 Å above the starting top. DFT calculated 8 of them and relaxed 6, with PET-MAD-S choosing the optimiser's steps. The lowest in this cell needn't be the real surface's form, nor one that it can reach.", "known_errors": "This surface's values haven't been checked against measurements. On elemental metals, r²SCAN+rVV10 overbound 14 measured adatoms by a mean 12% of their bonds (0.41 eV), and RPBE erred by 5%. Against nine measured enthalpies of reactions among main-group gases, the bare electronic energies were off by a mean 2% (0.16 eV) in r²SCAN+rVV10, 8% in RPBE, 5% in rev-vdW-DF2 and 2% in HSE06. Against four of tungsten's fluorides, which also lack spin–orbit coupling, r²SCAN+rVV10 overbound by a mean 7% (0.9 eV). Removal energies haven't been checked against measurements, and aren't etch rates. They can jump by several eV between coverages, with how well the hole heals. Of about 1,600 whose remaining atoms another calculation also reached, a fifth were over 10% lower with the rest in its lowest known form. RPBE's removal energies can be far below the others'. In one test each on Si, TiN and HfO₂, relaxing the slabs in RPBE at its own volume raised them by 1, 5 and 19% (up to 0.65 eV), which closed under a fifth of that difference. A second search, twice as hard and from another seed, ended over 0.05 eV a cell above or below the first in 3 of 78 plain overlayers, and in 33 of 76 rebuilt layers. Those 33 differed by a median 3% of the mean reaction energy (0.04 eV), and four by over 10%. On the same structures and one k-point, VASP differed from our DFT code by a mean 0.7% in both 173 reaction energies (0.01 eV) and 100 removal energies (0.03 eV).", "lowest_structure_in_r²SCAN+rVV10": "The added atoms lie on the surface, and break none of its back bonds.", "reaction_energies_eV (negative is downhill)": [{"reaction": "OH(surface) + HCl(g) → Cl(surface) + H₂O(g)", "mean_from_the_starting_surface": {"r²SCAN+rVV10": 0.49, "RPBE": 0.48, "rev-vdW-DF2": 0.48, "HSE06": 0.5}, "methods_on_its_sign": "they agree"}, {"reaction": "OH(surface) + 1/2 Cl₂(g) → Cl(surface) + 1/2 O₂(g) + 1/2 H₂(g)", "mean_from_the_starting_surface": {"r²SCAN+rVV10": 2.01, "RPBE": 1.94, "rev-vdW-DF2": 2.04, "HSE06": 2.14}, "methods_on_its_sign": "they agree"}], "the_modified_layer": {"about": "All in r²SCAN+rVV10, as means over each group. For the surface's own atoms, two numbers are the values before and after the modification. Bonds are judged by distance. A back bond joins two of the starting surface's atoms, other than H and terminal groups, and counts as broken once it's 25% longer or another atom has gone into it. ICOHP (more negative for a stronger covalent bond, and not a bond energy) and the bond order ICOBI come from our DFT code's own, still provisional projection, and compare only between bonds of the same elements. Bader's charges are left out where their basins are in doubt. Löwdin's depend on the projection, and show only trends.", "added_atoms": [{"atoms": "1 Cl, bonded to 1 Si", "height_over_those_Å": 1.6, "Bader_charge_e": -0.77, "Löwdin_charge_e": -0.23, "Cl–Si": {"length_Å": 2.051, "ICOHP_eV": -7.76, "ICOBI": 0.85}}], "lowest_and_highest_added_atom_over_the_starting_top_Å": [0.6, 0.6], "mean_distance_to_the_nearest_like_added_atom_Å": {"Cl": 12.88}, "the_surface's_atoms": [{"atoms": "1 Si, bonded to 1 Cl of the added atoms", "rise_Å": 0.01, "Bader_charge_e": [3.35, 3.29], "change_of_Löwdin_charge_e": -0.15, "back_bonds_an_atom": {"before": 2.0, "kept": 2.0}, "kept_back_bonds": {"to": "O", "length_Å": [1.62, 1.612], "ICOHP_eV": [-8.92, -8.89], "ICOBI": [0.742, 0.765]}}], "broken_back_bonds_in_the_cell": 0}, "levels_eV": {"about": "The edges are the highest filled and lowest empty levels on the mesh, from the vacuum over the top face. The whole slab's are often states of its untreated back. They are a thin slab's, which may be surface states, and aren't the bulk's ionisation energy or electron affinity.", "edges": {"r²SCAN+rVV10": {"before": {"whole_slab": [-8.36, -1.91]}, "after": {"whole_slab": [-8.18, -1.89]}}, "HSE06": {"before": {"whole_slab": [-9.29, -1.64]}, "after": {"whole_slab": [-9.1, -1.62]}}}, "rise_of_the_vacuum_level_over_the_held_atoms'_potential": {"r²SCAN+rVV10": -0.01, "RPBE": 0.0, "rev-vdW-DF2": -0.01, "HSE06": -0.01}}, "other_structures": {"others_that_r²SCAN+rVV10_relaxed_to_within_0.01_to_0.2_eV_a_cell": 1}, "structure": {"about": "Relaxed in r²SCAN+rVV10, in Cartesian Å, and without its 77 deepest atoms.", "cell": [[12.878, 0.0, 0.0], [-6.439, 11.153, 0.0], [0.0, 0.0, 29.0]], "added": ["Cl 4.37 7.92 11.89"], "others": ["H 4.63 10.07 11.37", "O 0.60 4.86 11.32", "H -1.24 9.60 11.30", "O 8.96 6.54 11.30", "O 1.57 0.18 11.29", "O 9.82 1.79 11.29", "H 8.02 6.31 11.29", "O 5.29 3.34 11.29", "H 0.61 0.00 11.28", "H -0.35 4.65 11.28", "H 4.33 3.17 11.27", "O -0.28 9.79 11.27", "H 8.87 1.60 11.27", "H -3.62 8.31 11.18", "H 1.93 1.93 11.18", "H 10.19 3.54 11.18", "H 6.53 0.32 11.16", "H 0.77 6.67 11.15", "H 5.73 4.99 11.09", "O 5.09 10.84 11.00", "O -3.22 9.18 10.99", "O 6.94 1.19 10.98", "O -2.26 4.40 10.97", "O 2.35 2.79 10.96", "O 1.20 7.53 10.96", "O 6.17 5.83 10.80", "Si 1.57 4.04 10.29", "Si 5.37 7.12 10.29", "Si -3.96 10.43 10.28", "Si 10.75 0.91 10.27", "Si -3.00 5.66 10.27", "Si 0.60 8.83 10.27", "Si 6.20 2.44 10.26", "O 2.80 4.98 9.82", "O 1.89 9.70 9.79", "O 6.52 8.13 9.79", "O 3.73 0.18 9.79", "O -1.76 6.57 9.78", "O -0.88 1.81 9.77", "O 7.44 3.34 9.77", "O 4.32 6.93 9.08", "O 9.83 0.50 9.01", "O 8.95 5.30 8.99", "O -4.88 10.08 8.99", "O 5.26 2.10 8.98", "O 0.67 3.70 8.97", "O -0.32 8.56 8.95", "Si 3.26 5.83 8.52", "Si 2.33 10.56 8.50", "Si 4.18 1.02 8.48", "Si 7.88 4.21 8.48", "Si 6.94 8.99 8.48", "Si -1.34 7.42 8.47", "Si -0.41 2.63 8.47", "O 5.63 9.67 7.84", "O 7.47 0.10 7.84", "O 1.98 6.51 7.83", "O 2.88 1.71 7.82", "O -2.66 8.07 7.82", "O 6.58 4.90 7.82", "O -1.70 3.32 7.80", "O 4.00 4.90 7.42", "O 3.04 9.65 7.37", "O -0.62 6.48 7.36", "O 0.29 1.68 7.36", "O 4.88 0.08 7.36", "O 8.58 3.28 7.36", "O 7.63 8.06 7.35"]}, "run_times": ["r²SCAN+rVV10 relaxation of the starting surface in our DFT code, with other functionals' single points (147 atoms): 411 s on 16 vCPUs (AMD EPYC).", "r²SCAN+rVV10 relaxations of a gas in our DFT code, with other functionals' single points, 5 runs (2 to 3 atoms): 29 to 800 s each on 8 vCPUs (AMD EPYC).", "relaxations with the treatment undone, on the learned potential PET-MAD-S (1.6): 452 s on 16 vCPUs (AMD EPYC 9755).", "HSE06 single points in our DFT code, from r²SCAN+rVV10's states, 2 runs (146 to 147 atoms): 38 to 48 s each on one H200.", "basin hopping on the learned potentials PET-MAD-XS and PET-MAD-S (1.6), 2 runs (146 atoms): 1,559 to 1,704 s each on 16 vCPUs (AMD EPYC, Intel Xeon).", "r²SCAN+rVV10 relaxations of a coverage's candidates in our DFT code, with other functionals' single points (146 atoms): 1,762 s on 16 vCPUs (Intel Xeon).", "relaxations with a learned potential, and not DFT (146 atoms): 1 s on one shared H100.", "a look for atoms to remove, on the learned potential PET-MAD-S (1.6): 2 s on 16 vCPUs (AMD EPYC)."]}